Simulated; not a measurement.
{"formula": "Cu6SnSi", "space_group": "Pmm2", "property": "Mössbauer parameters", "of": {"nucleus": "119Sn"}, "method": {"name": "r²SCAN", "program": "dft", "known_error": "In our tests its isomer shifts missed 27 measured ones by 0.12 mm/s on average, and its splittings were typically a quarter off, and too large for tin(II)."}, "notes": ["The parameters are for atoms at rest. Velocities are for the γ ray of 23.87 keV. The splitting has the sign of eQVzz, for the excited level's tabulated quadrupole moment Q of −132 mb (Stone, IAEA, INDC(NDS)-0833, 2021).", "The isomer shift is against CaSnO₃ or SnO₂, from the density at the nucleus by a straight line that is fitted to the measured shifts of 27 sites. How well it ranks similar crystals hasn't been tested.", "Spin–orbit coupling is left out, which can move the gradients at and beside Sn. In our tests it moved some heavy elements' by next to nothing, and Bi's in Bi₂Se₃ by over half.", "The remaining notes are on the crystal's structure and ground state.", "r²SCAN puts grey tin, the reference for Sn, about 0.1 eV per atom too far below white tin, the metal (against the real difference in Mehl et al., arXiv:2010.07168). So a metal's formation energy can be about 0.1 eV too high for each Sn atom, as our fit to measured intermetallics also finds, with a wide scatter. That changes its energy above the hull only where elemental Sn is a competing phase."], "structure": {"cell": {"a": 4.145, "b": 5.482, "c": 4.533}, "sites": [["Cu", "1a", 0, 0, 0], ["Cu", "1d", 0.5, 0.5, 0.3516], ["Cu", "2g", 0, 0.2286, 0.4821], ["Cu", "2h", 0.5, 0.2266, 0.8121], ["Sn", "1b", 0, 0.5, 0.9705], ["Si", "1c", 0.5, 0, 0.3209]], "relaxed_in": "r²SCAN", "starting_structure": "a calculated one from the Alexandria database"}, "values": {"sites": {"Sn": {"isomer_shift_mm_per_s": 1.54, "quadrupole_splitting_mm_per_s": -0.2, "Vzz_1e21_V_per_m2": 2.4, "asymmetry": 0.02, "Vzz_axis": "along c"}}}, "ground_state": {"method": "r²SCAN", "program": "dft", "energy_above_hull_meV_per_atom": 59, "magnetic_order": "none"}, "notes_on_the_results": {"notes": ["At Sn, a coarser mesh of k-points changes the quadrupole splitting by 0.02 mm/s.", "By Löwdin's projections, Sn's valence shell holds 1.51 s and 3.48 p electrons, of which the p orbital along the axis of Vzz holds 1.16 electrons, and the two across it 1.16 each on average. These counts move charge from anions to cations, so they compare only between sites with like neighbours, and to about 0.03 electron. In our tests an imbalance of under 0.2 electron followed the gradient poorly. In a few test crystals an s electron was worth about +3.6 mm/s of shift, and a p electron −0.4."]}, "run_times": {"this_property": ["r²SCAN single point with electric field gradients, 2 runs (8 atoms): 26 s (1,760 k-points) and 52 s (3,900 k-points) on 16 vCPUs (AMD EPYC).", "r²SCAN single point (8 atoms, 864 k-points): 70 s on 4 vCPUs (AMD EPYC).", "Together these used 25 vCPU-minutes."]}}